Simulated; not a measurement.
{"formula": "BaPt(AsO4)2", "space_group": "P-3", "property": "electric field gradients and quadrupole couplings", "method": {"name": "r²SCAN", "program": "dft", "known_error": "In our tests on 74 crystals, 83 quadrupole couplings of various elements lay typically 10% from the measured ones, and within 25% four times in five, though small ones can be far off."}, "notes": ["The gradients are for atoms at rest. Vzz is the tensor's principal value of largest size. A coupling is the size of eQVzz/h, for the isotope's tabulated quadrupole moment Q (Stone, IAEA, INDC(NDS)-0833, 2021). A site's number counts its element's sites in the structure's order.", "Spin–orbit coupling is left out, which can move the gradients at and beside Pt. In our tests it moved some heavy elements' by next to nothing, and Bi's in Bi₂Se₃ by over half.", "The remaining notes are on the crystal's structure and ground state.", "In our tests on compounds of Rh, Ir, Pd, Pt or Au with oxygen or a halogen, the gap in r²SCAN was typically 30 to 50% narrower than HSE06's, which may itself be too wide."], "values": {"sites": {"Ba": {"Vzz_1e21_V_per_m2": 9.36, "asymmetry": 0.0, "isotope": "137Ba", "quadrupole_coupling_size_MHz": 53.4, "highest_NQR_line_MHz": 26.7}, "Pt": {"Vzz_1e21_V_per_m2": null}, "As": {"Vzz_1e21_V_per_m2": -6.1, "asymmetry": 0.0, "Vzz_axis": "along c (towards a neighbouring O)", "isotope": "75As", "quadrupole_coupling_size_MHz": 45.9, "highest_NQR_line_MHz": 22.9}, "O1": {"Vzz_1e21_V_per_m2": 12.7, "asymmetry": 0.0, "isotope": "17O", "quadrupole_coupling_size_MHz": 7.87, "highest_NQR_line_MHz": 2.36}, "O2": {"Vzz_1e21_V_per_m2": 14.5, "asymmetry": 0.79, "isotope": "17O", "quadrupole_coupling_size_MHz": 8.96, "highest_NQR_line_MHz": 2.46}}}, "structure": {"cell": {"a": 4.941, "c": 7.956}, "sites": [["Ba", "1a", 0, 0, 0], ["Pt", "1b", 0, 0, 0.5], ["As", "2d", "1/3", "2/3", 0.2858], ["O", "2d", "1/3", "2/3", 0.0766], ["O", "6g", 0.0133, 0.3212, 0.3432]], "relaxed_in": "r²SCAN", "starting_structure": "a calculated one from the Alexandria database"}, "ground_state": {"method": "r²SCAN", "program": "dft", "energy_above_hull_meV_per_atom": 26, "magnetic_order": "none"}, "notes_on_the_results": {"notes": ["In 10²¹ V/m², Vzz comes out as −4.01 (asymmetry 0.00) at Pt. That isn't given as a value, since it's what is left of large parts that cancel, on which our codes have disagreed.", "By Löwdin's projections, As's p orbital along the axis of Vzz holds 0.68 electrons, and the two across it 0.66 each on average. These counts move charge from anions to cations, so they compare only between sites with like neighbours, and to about 0.03 electron. In our tests an imbalance of under 0.2 electron followed the gradient poorly."]}, "run_times": {"this_property": ["r²SCAN single point with electric field gradients (12 atoms, 288 k-points): 14 s on 4 vCPUs (AMD EPYC).", "r²SCAN single point (12 atoms, 288 k-points): 17 s on 4 vCPUs (AMD EPYC).", "Together these used 2.1 vCPU-minutes."]}}